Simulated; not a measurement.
{"formula": "CoAs3", "space_group": "Im-3", "property": "a first look at the mean thermal expansion and, from orthorhombic up, each axis's", "method": {"name": "quasi-harmonic phonons in a learned potential, starting from the crystal as relaxed in r²SCAN", "program": "the learned potential PET-MAD", "settings": {"potential": "PET-MAD"}, "run_in": "PET-MAD", "by_quantity": ["bulk modulus: PET-MAD, Reuss's bound at 300 K, on a structure that the potential relaxed and DFT didn't", "Grüneisen parameter, linear thermal expansion: PET-MAD, quasi-harmonic to first order, on a structure that the potential relaxed and DFT didn't, at 300 K", "heat capacity: PET-MAD, quasi-harmonic to first order, at constant pressure, on a structure that the potential relaxed and DFT didn't, at 300 K", "mean linear thermal expansion: PET-MAD, quasi-harmonic to first order, on a structure that the potential relaxed and DFT didn't"], "in_general": "The potential, not DFT, relaxes the crystal, whose phonons are calculated with it pulled and pushed. Grüneisen's relation gives the expansion, at the volume of 0 K. A potential's phonons can change erratically with strain. Which axis expands most is often wrong. The potential gives the forces and stresses. Our own scripts relax the crystal and take its compliance and force constants by finite differences, phonopy interpolates those, and the scripts sum over the modes.", "caveats": ["This first-order formula was chosen here over the full quasi-harmonic one because it matched measured expansions better, and this crystal may have been among those compared."]}, "structure": {"cell": {"a": 8.201}, "sites": [["Co", "8c", 0.25, 0.25, 0.25], ["As", "24g", 0, 0.1507, 0.3418]], "relaxed_in": "r²SCAN", "starting_structure": "a measured one from the Crystallography Open Database"}, "values": {"mean_linear_thermal_expansion_at_300_K_by_a_learned_potential_in_10⁻⁶/K": 8.1, "mean_linear_thermal_expansion_from_300_to_1000_K_by_a_learned_potential_in_10⁻⁶/K": 8.7, "mean_Grüneisen_parameter_at_300_K_by_a_learned_potential": 1.26, "thermal_pressure_coefficient_at_300_K_by_a_learned_potential_in_MPa/K": 2.75, "Reuss_bulk_modulus_at_300_K_by_a_learned_potential_in_GPa": "110.8 (and 115.0 at 0 K without vibrations)", "heat_capacity_at_constant_pressure_at_300_K_by_a_learned_potential_in_J/(K·mol_of_atoms)": 23.0, "thermal_expansion_along_a_at_300_K_by_a_learned_potential_in_10⁻⁶/K": 8.1, "thermal_expansion_along_b_at_300_K_by_a_learned_potential_in_10⁻⁶/K": 8.1, "thermal_expansion_along_c_at_300_K_by_a_learned_potential_in_10⁻⁶/K": 8.1}, "notes_on_the_results": {"notes": ["Thermal expansion, quasi-harmonic to first order, in the learned potential PET-MAD, which learned r²SCAN. The potential itself relaxed the crystal, to 17.28 Å³ per atom, and every value here is for that structure, which DFT didn't relax. The phonons are on a dense mesh, with the crystal pulled and pushed a little. It leaves out electrons, spins, defects, melting and other changes of phase, and any anharmonicity beyond the modes' shift with strain.", "At 300 K the mean linear coefficient is 8.1 × 10⁻⁶/K. The mean coefficient is 4.1 at 100 K, 7.2 at 200 K, 8.5 at 400 K, 8.7 at 500 K, 8.8 at 700 K, 8.9 at 1000 K and 9.0 at 1300 K, and averages 8.7 from 300 to 1000 K. The modes and the stiffness are kept as at 0 K, so a real crystal's coefficient usually rises further when hot.", "At 300 K the coefficient is the mean Grüneisen parameter, 1.26, times the heat capacity, 2.19 J/(K cm³), over three times the bulk modulus, 113.0 GPa by Reuss's bound, all at the volume that zero-point motion gives at 0 K. The first two multiply to the thermal pressure coefficient, by which the pressure rises at fixed volume: 2.75 MPa/K.", "The lowest third of the modes, at 130 cm⁻¹ on average and with 90% of their kinetic energy on As, have a Grüneisen parameter of 0.84, and add 1.9 × 10⁻⁶/K to the mean coefficient. For the middle third (206 cm⁻¹, 91% on As) those are 1.35 and 2.9, and for the highest (285 cm⁻¹, 56% on Co) 1.64 and 3.3.", "Zero-point motion changes the static crystal's volume by +0.44%, and warming to 300 K by a further +0.46%. That takes the bulk modulus from the static crystal's 115.0 GPa to 110.8. The heat capacity at 300 K is 22.8 J/(K·mol of atoms) at constant volume, and 23.0 at constant pressure."]}, "run_times": {"this_calculation": ["The learned potential PET-MAD, relaxation (16 atoms): 11 s on 4 vCPUs (AMD EPYC).", "The learned potential PET-MAD, relaxation, and quasi-harmonic phonons in supercells (16-atom unit cell): 1.8 min on 4 vCPUs (AMD EPYC).", "Together these used 7.7 vCPU-minutes."]}}